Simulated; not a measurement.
{"material": "amorphous SiO₂/largely crystalline HfO₂ with an oxide layer of Nb, at 10.9×10¹⁴ cations/cm²", "family": "thinner and thicker dipole layers between amorphous silica and largely crystalline hafnia", "design": {"dopant": "Nb", "codopant": null, "share": 50, "cations": 12}, "added_cations_1e14_per_cm2": {"Nb": 10.88}, "method": "Learned potentials made this structure. NEP89 quenched the two films, and PET-MAD relaxed them, and then, with every mass set to 25 u, melted the middle of the stack at 5000 K, held it at 3200 K for 4.5 ps, cooled it to 1400 K in 9 ps and then to 100 K, and relaxed it. r²SCAN at 500 eV (PAW, Γ point, dipole correction) then relaxed it for up to 12 steps, towards 0.12 eV/Å. Atoms tagged 0 stayed where the potentials put them, and those tagged 2 moved as one body. The undoped stacks' and crystalline oxides' values were calculated beforehand in the DFT code, with the same PAW files. A threshold shift is the vacuum step of a blank, which is the same stack with a layer of HfO₂, less this stack's. The blank's layer has as many cations as this one. What HSE06 adds to the blank is taken from a blank with eight. No cell was tested for whether bonds still join the silica to the hafnia.", "check_against_measurements": "At this dose the method failed its check. With La, Al and Y, mean shifts from the blank were 0.37 V off, where predicting no shift gives 0.29, though the three came out in the measured order. From the stack with no layer, which wasn't the check's zero, they were 0.20 V off. The measured values were interpolated or scaled from other doses, and the other elements and quantities are unchecked at this one. No measured shift was compared for Nb.", "limits": "There is no silicon channel, gate metal or fixed charge, and the layer was put at the interface by hand. The potentials have no explicit long-range electrostatics. PET-MAD's energies favour large dipoles more than r²SCAN's do, so it probably exaggerates differences between layers. The slab's free faces can set its gap. The melt's height is fixed by an assumed volume for each oxide, which the added thickness mostly repeats.", "note": "This is one small glass. Its step scatters from glass to glass by 0.6 to 1.2 V, depending on the layer, so only the mean of many is a prediction. A state's shares are as the DFT code divides it among the atoms, and another division would give other shares.", "zero_of_the_shifts": "The blank only adds HfO₂ to HfO₂, which should shift nothing, yet its vacuum step lies 0.41 ± 0.05 V from that of the stack with no layer, for an unknown cause. So the zero of these shifts is unsure by about that much, and those from the blank were mostly more negative than the measured ones.", "threshold_shift_of_all_cells_V": {"mean": -0.447, "standard_error": 0.063, "cells": 127, "mean_from_the_stack_with_no_layer": -0.03}, "r2SCAN": {"vacuum_step_hafnia_less_silica_eV": -0.973, "slab_gap_eV": 2.843, "highest_filled_state_shares": {"O": 0.95, "Si": 0.0, "Hf": 0.04, "Nb": 0.01}, "lowest_empty_state_shares": {"O": 0.32, "Si": 0.01, "Hf": 0.01, "Nb": 0.66}, "threshold_shift_V": -0.832, "largest_force_left_eV_per_angstrom": 0.103, "dopants": {"Nb": {"effective_coordination_number": 4.61, "oxygen_bond_angstrom": 1.922, "share_of_its_oxygens_on_Si": 0.3, "share_of_its_oxygens_on_Hf": 0.41}}, "Si_O_Si_bridges": 40, "oxygens_on_one_Si": 16, "O_O_bonds": 0}, "structure_from_the_learned_potentials": {"cell_angstrom": [10.5, 10.5, 31.0], "elements": "O O Si O O O O Si O O O Si O O O Si O Si Si O O O O O O O Si O Si Si O O O Si O O Si O Si O Si O O O O Si O O Si O Si O O O O Si O O Si O O Si Si O O Si Si O Si Si O O O O Hf O O O O O O O O O Hf Hf O Hf Hf O O Hf O Hf O O O Hf O Hf Hf O O O O O O Hf Hf O O O Hf Hf O O Hf O Hf O O Hf O O O Hf O O O O Hf Hf O Hf O O O Hf O O O O Hf Hf O O O Nb O O O O O Nb O Nb O O O O Nb O O Nb O O O O Nb Nb Nb O Nb O O O O O O Nb O Nb O Nb O O", "tags": "100010011000011001001011001001101010111110011001111100111000010011110011221211122212221211122112112121212221221112121211222212211112221121112121111111111111111111111111111111111111111111", "positions_angstrom": [[6.479, 9.288, 9.662], [10.329, 9.98, 5.303], [3.38, 1.358, 6.006], [6.757, 5.049, 8.2], [0.908, 9.646, 9.787], [6.169, 8.656, 5.503], [4.841, 9.188, 7.685], [1.985, 2.585, 11.38], [5.009, 9.937, 13.522], [3.032, 5.545, 5.078], [8.821, 7.913, 5.379], [7.364, 7.682, 6.046], [7.902, 3.769, 6.231], [8.122, 7.292, 10.191], [2.767, 2.452, 9.976], [0.332, 0.782, 6.121], [10.494, 8.426, 7.411], [4.018, 2.099, 9.04], [10.331, 9.633, 8.5], [9.469, 2.91, 8.227], [9.328, 4.202, 10.439], [4.723, 3.605, 8.827], [5.391, 5.562, 10.336], [4.744, 0.703, 9.573], [10.488, 4.592, 6.523], [1.016, 7.548, 5.112], [8.666, 2.972, 9.686], [3.54, 8.05, 5.74], [9.413, 3.357, 6.666], [0.233, 4.959, 10.574], [3.164, 7.213, 14.85], [0.295, 0.471, 7.725], [8.841, 1.63, 10.575], [10.304, 8.426, 5.781], [2.941, 6.53, 12.055], [1.853, 0.997, 5.685], [1.443, 10.244, 11.22], [6.892, 0.597, 12.063], [8.854, 2.46, 14.738], [6.729, 4.332, 14.41], [8.382, 1.313, 12.094], [9.912, 2.078, 5.799], [6.963, 6.157, 5.742], [7.057, 3.241, 9.878], [0.886, 5.004, 9.067], [3.625, 4.202, 5.844], [1.872, 6.428, 7.243], [3.001, 10.401, 11.717], [7.723, 8.435, 9.126], [4.106, 8.422, 10.046], [5.994, 4.373, 9.415], [0.93, 1.33, 11.424], [3.558, 1.579, 7.613], [3.666, 2.724, 5.154], [5.057, 5.771, 12.986], [4.953, 9.6, 9.252], [2.069, 0.267, 14.376], [4.324, 0.111, 5.539], [2.386, 6.914, 5.759], [5.187, 4.408, 6.211], [7.48, 7.823, 7.646], [8.666, 6.861, 11.68], [4.714, 9.126, 6.084], [2.556, 3.998, 7.067], [0.814, 9.364, 12.434], [6.598, 5.666, 13.523], [10.481, 5.167, 15.276], [1.324, 5.063, 14.383], [6.7, 4.818, 6.588], [1.29, 4.928, 7.479], [10.209, 6.306, 11.37], [8.854, 9.588, 9.068], [6.382, 5.723, 25.858], [1.132, 8.477, 24.097], [0.716, 4.112, 18.211], [1.124, 5.749, 23.906], [9.564, 3.816, 15.276], [2.94, 6.385, 21.899], [3.178, 9.526, 22.324], [4.636, 8.479, 24.086], [4.635, 0.504, 23.901], [6.383, 0.473, 25.853], [7.546, 7.371, 19.856], [2.88, 5.724, 25.852], [9.885, 9.597, 24.395], [8.131, 1.76, 25.49], [5.569, 6.95, 21.631], [8.131, 7.009, 25.488], [5.881, 2.924, 19.432], [4.62, 1.793, 14.729], [8.662, 9.848, 20.062], [4.632, 1.762, 25.484], [4.631, 3.228, 24.095], [4.546, 0.513, 21.694], [6.409, 4.627, 22.367], [9.882, 8.162, 25.922], [10.006, 1.321, 14.908], [8.214, 0.506, 21.713], [6.38, 8.164, 25.91], [4.532, 5.005, 21.824], [4.632, 7.014, 25.479], [9.861, 9.747, 22.238], [6.38, 2.914, 25.919], [7.659, 2.004, 20.359], [1.128, 3.225, 24.095], [9.879, 5.72, 25.858], [8.138, 8.474, 24.097], [0.841, 6.063, 21.713], [9.878, 4.344, 24.388], [9.879, 2.912, 25.915], [6.41, 10.147, 22.192], [0.834, 5.551, 19.723], [9.231, 3.306, 20.443], [2.879, 4.345, 24.388], [9.614, 7.022, 21.717], [2.886, 8.163, 25.909], [3.906, 8.008, 21.211], [9.886, 0.471, 25.867], [5.575, 3.319, 15.614], [5.234, 2.325, 21.217], [2.88, 2.913, 25.915], [2.885, 9.596, 24.384], [8.138, 0.498, 23.91], [4.633, 5.749, 23.902], [9.801, 1.833, 21.865], [1.13, 1.76, 25.487], [2.887, 0.472, 25.852], [2.668, 5.406, 17.835], [9.172, 0.106, 12.798], [4.489, 9.68, 20.068], [1.586, 7.164, 18.559], [6.382, 4.345, 24.389], [8.129, 3.22, 24.095], [1.129, 7.011, 25.486], [6.835, 6.962, 14.5], [7.47, 1.983, 15.546], [8.13, 5.748, 23.906], [1.278, 2.458, 22.03], [10.212, 8.188, 18.802], [2.77, 3.932, 22.303], [1.128, 0.502, 23.906], [9.43, 3.477, 18.497], [6.389, 9.597, 24.384], [7.634, 6.261, 21.635], [8.446, 8.115, 12.734], [1.245, 4.03, 11.456], [3.18, 0.197, 18.126], [4.492, 5.67, 18.099], [1.535, 7.971, 20.56], [7.993, 4.812, 20.424], [6.178, 1.644, 17.815], [4.082, 4.562, 15.215], [5.882, 8.057, 12.024], [0.169, 10.258, 14.001], [8.489, 2.561, 13.129], [2.387, 1.569, 19.064], [3.043, 2.454, 12.612], [2.696, 1.358, 21.18], [5.115, 7.163, 17.325], [2.59, 8.387, 17.377], [8.448, 7.773, 15.116], [0.311, 5.57, 16.831], [6.41, 9.361, 18.322], [4.255, 9.107, 17.951], [1.589, 2.439, 17.617], [7.376, 9.574, 14.838], [8.224, 7.555, 16.923], [5.624, 4.195, 17.505], [0.058, 9.234, 20.501], [3.129, 5.737, 14.019], [3.588, 0.779, 13.477], [3.909, 2.595, 19.041], [4.533, 6.977, 11.281], [8.448, 10.278, 17.299], [0.972, 2.956, 20.092], [5.045, 4.879, 19.865], [0.895, 0.131, 19.781], [10.085, 8.925, 15.084], [5.058, 9.868, 16.442], [6.73, 9.461, 13.015], [10.317, 4.317, 22.13], [6.832, 0.285, 16.713], [3.648, 7.244, 19.332], [8.089, 8.565, 18.622], [9.515, 6.317, 14.651], [7.683, 5.696, 12.302]]}, "structure_after_r2SCAN": {"cell_angstrom": [10.5, 10.5, 31.0], "elements": "O O Si O O O O Si O O O Si O O O Si O Si Si O O O O O O O Si O Si Si O O O Si O O Si O Si O Si O O O O Si O O Si O Si O O O O Si O O Si O O Si Si O O Si Si O Si Si O O O O Hf O O O O O O O O O Hf Hf O Hf Hf O O Hf O Hf O O O Hf O Hf Hf O O O O O O Hf Hf O O O Hf Hf O O Hf O Hf O O Hf O O O Hf O O O O Hf Hf O Hf O O O Hf O O O O Hf Hf O O O Nb O O O O O Nb O Nb O O O O Nb O O Nb O O O O Nb Nb Nb O Nb O O O O O O Nb O Nb O Nb O O", "tags": "100010011000011001001011001001101010111110011001111100111000010011110011221211122212221211122112112121212221221112121211222212211112221121112121111111111111111111111111111111111111111111", "positions_angstrom": [[6.48, 9.231, 9.702], [10.329, 9.98, 5.303], [3.38, 1.358, 6.006], [6.757, 5.049, 8.2], [0.946, 9.624, 9.736], [6.169, 8.656, 5.503], [4.841, 9.188, 7.685], [1.986, 2.532, 11.376], [5.138, 10.048, 13.333], [3.032, 5.545, 5.078], [8.821, 7.913, 5.379], [7.364, 7.682, 6.046], [7.902, 3.769, 6.231], [8.143, 7.219, 10.113], [2.779, 2.401, 9.979], [0.332, 0.782, 6.121], [10.494, 8.426, 7.411], [4.035, 2.087, 9.038], [10.331, 9.633, 8.5], [9.469, 2.91, 8.227], [9.341, 4.169, 10.425], [4.723, 3.605, 8.827], [5.409, 5.577, 10.284], [4.786, 0.692, 9.549], [10.488, 4.592, 6.523], [1.016, 7.548, 5.112], [8.674, 2.95, 9.665], [3.54, 8.05, 5.74], [9.413, 3.357, 6.666], [0.255, 4.903, 10.552], [3.345, 7.122, 14.701], [0.295, 0.471, 7.725], [8.924, 1.566, 10.45], [10.304, 8.426, 5.781], [3.004, 6.432, 12.057], [1.853, 0.997, 5.685], [1.484, 10.206, 11.168], [6.956, 0.655, 11.908], [9.008, 2.37, 14.569], [6.826, 4.034, 14.185], [8.492, 1.242, 11.973], [9.912, 2.078, 5.799], [6.963, 6.157, 5.742], [7.068, 3.22, 9.872], [0.916, 4.973, 9.062], [3.625, 4.202, 5.844], [1.872, 6.428, 7.243], [3.033, 10.393, 11.65], [7.734, 8.41, 9.119], [4.103, 8.407, 10.044], [6.006, 4.358, 9.41], [0.934, 1.27, 11.432], [3.558, 1.579, 7.613], [3.666, 2.724, 5.154], [5.116, 5.529, 12.891], [4.96, 9.579, 9.254], [2.137, 0.101, 14.306], [4.324, 0.111, 5.539], [2.386, 6.914, 5.759], [5.187, 4.408, 6.211], [7.48, 7.823, 7.646], [8.684, 6.738, 11.577], [4.714, 9.126, 6.084], [2.556, 3.998, 7.067], [0.849, 9.267, 12.327], [6.667, 5.406, 13.382], [10.615, 5.09, 15.076], [1.543, 4.901, 14.341], [6.7, 4.818, 6.588], [1.29, 4.928, 7.479], [10.248, 6.269, 11.305], [8.861, 9.568, 9.089], [6.36, 5.469, 25.436], [1.11, 8.223, 23.675], [0.739, 3.869, 17.848], [1.102, 5.495, 23.484], [9.722, 3.722, 15.136], [2.927, 6.121, 21.468], [3.179, 9.27, 21.898], [4.614, 8.225, 23.663], [4.613, 0.25, 23.478], [6.361, 0.219, 25.431], [7.541, 7.064, 19.45], [2.858, 5.47, 25.43], [9.863, 9.343, 23.973], [8.108, 1.506, 25.068], [5.569, 6.683, 21.207], [8.109, 6.755, 25.065], [5.952, 2.768, 19.095], [4.6, 1.769, 14.705], [8.673, 9.579, 19.705], [4.61, 1.508, 25.062], [4.609, 2.973, 23.673], [4.544, 0.276, 21.289], [6.37, 4.357, 21.951], [9.86, 7.908, 25.5], [10.152, 1.229, 14.756], [8.206, 0.245, 21.313], [6.358, 7.91, 25.487], [4.487, 4.719, 21.397], [4.61, 6.76, 25.057], [9.853, 9.486, 21.843], [6.358, 2.66, 25.497], [7.661, 1.715, 19.94], [1.106, 2.971, 23.672], [9.857, 5.466, 25.436], [8.116, 8.22, 23.675], [0.81, 5.818, 21.313], [9.855, 4.09, 23.965], [9.857, 2.658, 25.493], [6.39, 9.89, 21.765], [0.814, 5.298, 19.358], [9.213, 3.04, 20.02], [2.857, 4.091, 23.965], [9.56, 6.718, 21.314], [2.863, 7.909, 25.486], [3.903, 7.732, 20.789], [9.863, 0.217, 25.444], [5.847, 3.059, 15.589], [5.224, 2.098, 20.844], [2.858, 2.659, 25.492], [2.863, 9.342, 23.961], [8.116, 0.244, 23.487], [4.611, 5.495, 23.48], [9.802, 1.564, 21.422], [1.108, 1.506, 25.064], [2.864, 0.218, 25.429], [2.66, 5.127, 17.51], [9.142, -0.044, 12.706], [4.464, 9.422, 19.639], [1.55, 6.888, 18.138], [6.36, 4.091, 23.967], [8.107, 2.966, 23.673], [1.107, 6.757, 25.064], [6.948, 6.629, 14.414], [7.627, 1.824, 15.293], [8.107, 5.494, 23.483], [1.27, 2.198, 21.601], [10.197, 7.966, 18.448], [2.738, 3.665, 21.891], [1.106, 0.248, 23.483], [9.441, 3.24, 18.086], [6.367, 9.342, 23.962], [7.591, 5.95, 21.203], [8.469, 7.977, 12.634], [1.239, 3.967, 11.443], [3.15, -0.054, 17.695], [4.524, 5.417, 17.578], [1.515, 7.712, 20.181], [7.848, 4.45, 19.973], [6.195, 1.547, 17.352], [4.366, 4.62, 15.456], [5.874, 7.966, 12.101], [0.241, 10.131, 13.918], [8.736, 2.507, 12.952], [2.439, 1.349, 18.625], [3.033, 2.431, 12.617], [2.709, 1.123, 20.75], [5.177, 6.982, 16.98], [2.55, 8.15, 16.996], [8.53, 7.567, 14.827], [0.349, 5.561, 16.628], [6.447, 9.187, 18.005], [4.217, 8.83, 17.622], [1.642, 2.239, 17.191], [7.397, 9.384, 14.636], [8.327, 7.302, 16.618], [5.984, 4.086, 17.342], [0.1, 9.017, 20.113], [3.351, 5.576, 14.035], [3.617, 0.75, 13.434], [3.994, 2.325, 18.596], [4.539, 6.949, 11.26], [8.495, 10.052, 17.017], [0.988, 2.721, 19.667], [4.904, 4.635, 19.447], [0.912, -0.084, 19.381], [10.146, 8.785, 14.952], [5.095, 9.621, 16.129], [6.826, 9.478, 12.818], [10.285, 4.05, 21.699], [6.853, 0.005, 16.451], [3.648, 7.018, 18.892], [8.12, 8.305, 18.289], [9.704, 6.187, 14.31], [7.706, 5.549, 12.132]]}, "run_times": ["melt and quench of 2 cells with the learned potential PET-MAD, 64 runs (186 atoms): 3,165 to 6,610 s each on 4 vCPUs (AMD EPYC, Intel Xeon).", "r²SCAN relaxation, 128 runs (186 atoms): 113 to 1,153 s each on 16 vCPUs (AMD EPYC, Intel Xeon).", "HSE06 single point, 4 runs (186 atoms): 591 to 1,228 s each on 16 vCPUs (AMD EPYC, Intel Xeon)."]}